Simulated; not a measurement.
{"formula": "ZrNiCu4", "space_group": "F-43m", "property": "optical response and colour of a metal", "method": {"name": "r²SCAN", "program": "dft", "known_error": "In our tests on 21 metals, its reflectance near 633 nm missed the measured one by 4 percentage points in the median, but by 19 to 28 in copper, TiN and AuAl₂, and in an earlier test by 38 in VN."}, "notes": ["The spectrum is that of independent particles, without local fields or spin–orbit coupling. The free electrons' damping isn't calculated, but taken as 0.1 eV. The transitions between bands are smeared by 0.1 eV, and their lifetimes, which would smooth peaks and dips, are left out.", "A reflectance is a flat surface's at normal incidence, and the colour is that of its mirror reflection in daylight. They and ε are means over polarisations. The film is free-standing and has that mean ε, and the sunlight is AM1.5G. The sphere is far smaller than the wavelength, and a value for a range is a mean over photon energy. The dip is the lowest clear local minimum from 390 to 750 nm, and its place is only rough.", "r²SCAN puts the filled d bands of Cu too high, so any transitions from them begin too low, in a true metal by some tenths of an eV.", "The lowest plasmon is taken as the first energy at which ε₁ rises through zero with an ε₂ under 2, or under 5 if that zero is sharp. The strongest peak of energy loss can lie far higher. Over 8 eV ε₁ often grazes zero, so the plasmon can be many eV wide, and another zero could have counted. Its energy hasn't been tested against measurement."], "structure": {"cell": {"a": 6.775}, "sites": [["Zr", "4a", 0, 0, 0], ["Ni", "4c", 0.25, 0.25, 0.25], ["Cu", "16e", 0.6241, 0.6241, 0.6241]], "relaxed_in": "r²SCAN", "starting_structure": "a calculated one from the Alexandria database"}, "values": {"unscreened_plasma_energy_of_free_electrons_eV": 2.81, "lowest_plasmon_eV": 9.37, "interband_onset_eV": null, "reflectance_percent": {"450 nm": 55, "550 nm": 60, "633 nm": 66, "650 nm": 65}, "permittivity_at_633_nm": {"ε1": -8.5, "ε2": 31}, "dip_in_reflectance": {"wavelength_nm": 490, "reflectance_percent": 42}, "interband_ε2": {"0.5 eV": 104, "0.75 eV": 68, "1 eV": 41, "1.25 eV": 13, "1.5 eV": 20, "2 eV": 28, "3 eV": 17, "5 eV": 6.7}, "plasmonic_quality_−ε1/ε2_at_633_nm": 0.27, "colour_CIELAB": {"L*": 82, "a*": 5, "b*": 6, "C*": 8}, "sunlight_absorbed_by_an_opaque_piece_percent": 39, "daylight_through_a_10_nm_film_percent": 22, "absorption_of_a_small_sphere_in_water_um2_per_um3": {"400 to 700 nm": 13, "700 to 1350 nm": 5.0}, "mean_interband_ε2_from_800_to_2500_nm": 44}, "ground_state": {"method": "r²SCAN", "program": "dft", "energy_above_hull_meV_per_atom": 27, "magnetic_order": "none"}, "notes_on_the_results": {"notes": ["The mean ε₁ first rises through zero at 1.32 eV, but with an ε₂ of 12 that is too damped to count as a plasmon. The lowest zero that is sharp, or has little loss, is the plasmon at 9.37 eV.", "Up to 8 eV, the mean ε₂ of the transitions between bands has local peaks of 40 at 1.8 eV, 24 at 2.8 eV and 7.9 at 6.1 eV. It is already over 1 at 0.3 eV, the lowest energy that is looked at, so no onset is given. A clear window, in which it stays under 1 just above the plasmon, is looked for only where the plasmon lies under 5 eV.", "Between 0.5 and 5 eV, a small sphere of it in water absorbs with its most prominent peak at 2.46 eV, where its cross-section for each volume is 22 μm² per μm³ and ε is −1.7 + 12i. By 5 eV that cross-section has risen further, to 74. The sphere's plasmon needs ε₁ near −3.5 and a small ε₂."]}, "run_times": {"this_property": ["r²SCAN single point with independent-particle optics (6 atoms, 9×9×9 k-mesh, 90 bands, k·p interpolation between the k-points): 36 s on 4 vCPUs (AMD EPYC)."]}}